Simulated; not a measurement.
{"formula": "MnZrS4", "space_group": "P2/m", "property": "refractive index and optical absorption", "method": {"name": "r²SCAN+rVV10 by independent particles, moved to HSE06's gap, without excitons, local fields, phonons or spin–orbit coupling", "program": "dft", "known_error": "We have no test on magnets, and in our tests on 54 other crystals with direct gaps over 1.2 eV, it missed the refractive index measured below the gap by 3% on average."}, "notes": ["In a magnet one shift for all transitions is crude, and those within an ion's own shell, which colour many such crystals, are missing. Local fields would lower the index and the absorption most for light polarised perpendicular to its layers. In our tests on four layered semiconductors, that index less the one within the layers was 0.2 to 0.6 too high, so a large birefringence may be half the real one, and a small one many times too small or of the wrong sign.", "HSE06 can hold up moments and open a false gap in a compound that is really a metal, as many with one d electron or a mixed valence are.", "The onsets share the error of HSE06's gap. In our tests on 44 magnetic insulators of 3d metals, HSE06 missed the measured gap, mostly an edge of absorption, by 0.7 eV on average, and was usually too wide.", "The remaining notes are on the crystal's structure and ground state.", "Without a U, the gap in r²SCAN+rVV10 of a compound with moments on an open d shell can be several times too narrow.", "r²SCAN+rVV10 can choose the wrong magnetic order, or give one to a crystal that really has none."], "structure": {"cell": {"a": 6.035, "b": 3.533, "c": 5.752, "beta": 89.4}, "sites": [["Mn", "1a", 0, 0, 0], ["Zr", "1e", 0.5, 0.5, 0], ["S", "2m", 0.312, 0, 0.2514], ["S", "2n", 0.1443, 0.5, 0.765]], "relaxed_in": "r²SCAN+rVV10", "starting_structure": "a calculated one from the Alexandria database"}, "values": {"refractive_index_at_long_wavelengths": 3.43, "electronic_permittivity": 11.8, "refractive_index_at_589_nm": 3.85, "refractive_index_at_589_nm_by_polarisation": {"at 43° from a": 3.49, "at 42° from c": 3.69, "along b": 4.36}, "birefringence_at_long_wavelengths": 0.704, "birefringence_at_589_nm": 0.867, "abbe_number": null, "onset_of_direct_absorption_at_1_per_μm_eV": 1.2, "onset_above_band_gap_eV": 0.48, "onset_of_direct_absorption_at_10_per_μm_eV": 1.5, "direct_absorption_at_589_nm_per_μm": 29, "efficiency_of_an_ideal_solar_cell_0.5_μm_thick_by_direct_absorption_percent": 15.8}, "ground_state": {"method": "r²SCAN+rVV10", "program": "dft", "energy_above_hull_meV_per_atom": 106, "magnetic_order": "antiferromagnetic"}, "notes_on_the_results": {"notes": ["Every transition is moved up by 0.35 eV, which makes the least direct gap 1.17 eV, as in HSE06. The band gap in HSE06 is 0.72 eV, and without phonons nothing is absorbed between the two.", "The transition across r²SCAN+rVV10's least direct gap is weak: its Kane energy 2|p|²/m is 0.04 eV, as a mean over polarisations. The first transition at that point whose mean Kane energy is 1 eV or more lies 1.43 eV higher.", "The polarisations' onsets lie close together: their spread, from where one reaches 1 per μm to where all do, is 0.07 eV.", "Up to 8 eV, the mean ε₂, smoothed by 0.1 eV, has peaks of 12 at 2.3 eV and 8.5 at 6.0 eV.", "Light of 589 nm lies above the direct gap, so the index there is the real part of a complex one, which we haven't tested and which can change fast with the wavelength. The mean index doesn't rise from 656 nm to 486, where it is 3.91 and 3.25, so it has no Abbe number.", "Sunlight (AM1.5G) offers 59.8 mA/cm² above the band gap of 0.72 eV, of which a film 500 nm thick on a mirror, with no reflection at its front, absorbs 40.1 by direct transitions. With only the radiative loss of a perfect absorber with that gap, a film's efficiency would be 15.8%. With so indirect a gap a real film also absorbs with a phonon's help, as silicon does, and could be far more efficient."]}, "run_times": {"this_property": ["HSE06 single point with band energies, 2 runs (12 atoms, 30 k-points, bands at 10 k-points, spin-polarised): 36 to 37 s each on 16 vCPUs (AMD EPYC).", "PBEsol+U single point, 6 runs (12 atoms, 12 k-points, spin-polarised): 6 to 9 s each on 4 vCPUs, summing to 44 s.", "PBEsol+U search for the lowest filling of the orbitals (12 atoms, 12 k-points, spin-polarised, light settings): 6 s on 4 vCPUs (Intel Xeon).", "r²SCAN+rVV10 single point with independent-particle optics (12 atoms, 160 k-points, 80-point k-mesh for the optics, 119 bands, k·p interpolation between the k-points, spin-polarised): 42 s on 16 vCPUs (AMD EPYC).", "r²SCAN+rVV10 single point with independent-particle optics (12 atoms, 160 k-points, 1 k-point for the optics, 38 empty bands, spin-polarised): 24 s on 16 vCPUs (AMD EPYC).", "Together these used 40 vCPU-minutes."]}}